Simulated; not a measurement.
{"formula": "Tm2O2(CN2)", "space_group": "P-3m1", "property": "electronic permittivity and Born charges", "method": {"name": "HSE06 perturbation theory, with the ions held, on the structure from r²SCAN", "program": "our DFT code", "known_error": "In our tests of HSE06 on 19 crystals without moments, the electronic permittivity was typically 2% from the measured one, and at worst 35% too low, but no tested crystal had 4f in the core."}, "notes": ["The indices and the reflectance, at normal incidence, hold well below the gap and above the vibrations, and the polarisability is by Clausius and Mossotti's relation. A single permittivity is a mean over directions, and the single index and the reflectance follow from the mean electronic permittivity. The principal indices are listed lowest first, and the birefringence is their spread.", "Tensors have x along a and y in the plane of a and b, and a Born tensor is that of the atom at its site's listed position, with a row for each direction of the field.", "The structure's stability wasn't tested in HSE06.", "The remaining notes are on the crystal's structure and ground state.", "Tm is calculated as trivalent, with its 4f electrons held in the core, so their moment and levels are left out. Its PAW file is pslibrary's, regenerated with an added f projector that was set by agreement with VASP.", "Tm's empty 4f level may really lie below the conduction band, and narrow the gap.", "The gap in r²SCAN is usually too narrow, unless a real 4f level lies inside it."], "structure": {"cell": {"a": 3.628, "c": 8.085}, "sites": [["Tm", "2d", "1/3", "2/3", 0.3242], ["C", "1a", 0, 0, 0], ["O", "2d", "1/3", "2/3", 0.6024], ["N", "2c", 0, 0, 0.1517]], "relaxed_in": "r²SCAN", "starting_structure": "a calculated one from the Materials Project"}, "values": {"electronic_permittivity": 3.65, "refractive_index": 1.91, "principal_refractive_indices": [1.809, 1.809, 2.102], "birefringence": 0.293, "reflectance_below_the_gap": 0.098, "electronic_polarisability_Å3_per_formula_unit": 10.3, "electronic_permittivity_tensor": [[3.27, 0, 0], [0, 3.27, 0], [0, 0, 4.42]], "born_charges_e": [{"site": "Tm", "mean": 3.8, "tensor": [[3.7, 0, 0], [0, 3.7, 0], [0, 0, 4.01]]}, {"site": "C", "mean": 1.62, "tensor": [[-0.05, 0, 0], [0, -0.05, 0], [0, 0, 4.97]]}, {"site": "O", "mean": -2.53, "tensor": [[-2.46, 0, 0], [0, -2.46, 0], [0, 0, -2.69]]}, {"site": "N", "mean": -2.08, "tensor": [[-1.22, 0, 0], [0, -1.22, 0], [0, 0, -3.8]]}]}, "ground_state": {"method": "r²SCAN", "program": "our DFT code", "energy_above_hull_meV_per_atom": 0, "magnetic_order_without_4f_moments": "none"}, "notes_on_the_results": {"notes": ["The remaining notes are on the crystal's structure and ground state.", "An estimate puts this formula's other structure higher. It rests on a stored DFT result in VASP's r²SCAN, shifted by a fit to the scale of our DFT code's r²SCAN. Only the shift depends on a structure that a learned potential relaxed."]}, "run_times": {"this_property": ["Our DFT code, HSE06 single point (7 atoms, 36 k-points): 12 s on 16 vCPUs (AMD EPYC).", "Our DFT code, HSE06 DFPT permittivity and Born charges with their ground state (7 atoms, 36 k-points, 36-point k-mesh for the field's response in a reduced basis, 560-point k-mesh for the sum of the electric susceptibility, 4×4×4 k-mesh for the exact exchange in that response): 11 min on 32 vCPUs (Intel Xeon).", "Together these used 6.2 vCPU-hours."]}}